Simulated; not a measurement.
{"formula": "C18H30Ni2O24Zn", "space_group": "C2", "property": "orbital make-up of the electronic states", "method": {"name": "r²SCAN+U+rVV10 (U = 2.4 eV on Ni), with Löwdin's projections of the states", "program": "our DFT code", "known_error": "In our tests on eleven compounds of Cr to Ni, VASP's U, which acts on other orbitals than our DFT code's, gave the d states 1 to 9 points more of the valence edge, in one made the lowest empty state another band's, and moved the d states' centre up by up to 0.4 eV and the anion's p down by up to 0.6 in the five where those were compared, while another choice of orbitals often changes a share by 10 to 60% of itself."}, "notes": ["Our DFT code projects the states on free atoms' orbitals, made orthogonal by Löwdin's method, and our own script averages over energy, so counts and shares are approximate.", "A shell's centre is the mean energy of the middle 80% of its filled states, over all its element's atoms, and its marks are the means around their 10% and 90% points. Its count includes its share of the bonds, so a formally empty shell has one too.", "What a shell has below the lowest energy that is counted, as in the 2s bands of N, O and F, is left out, so its count can be short.", "In our tests against measurement (in arXiv:1505.05245 and arXiv:2007.11150), r²SCAN put the d states of Zn and Cd 1.6 to 3.2 eV too high.", "Energies are from the valence-band top, and states are counted down to −12 eV, or −17 for Zn 3d. A shell may have gaps between its marks, so its centre is a mean and needn't be a level. Weight in a distant band can pull a mark far out, and the centre too.", "The U lowers the filled states of the shell that it acts on and raises the empty ones, so these figures depend on its size.", "The shares of the highest filled and the lowest empty state are means over any states that are degenerate with them. Those within 0.3 eV can differ, since a flatter band nearby can outweigh that state.", "The rest of the states lies in shells that aren't named, such as most elements' outer s, or in no orbital, as between the atoms. Most metals' empty p shells aren't projected on, so their neighbours' counts and shares take in part of that weight.", "The remaining notes are on the crystal's structure and ground state.", "In our tests on oxides of divalent Mn or Ni, the gap in r²SCAN with a U was mostly too narrow, by up to 1.8 eV.", "r²SCAN+U+rVV10 can choose the wrong magnetic order, or give one to a crystal that really has none."], "caution": "The crystal's structure or ground state is in some doubt; see the notes after the results.", "structure": {"cell": {"a": 16.871, "b": 12.98, "c": 6.383, "beta": 111}, "sites": [["Zn", "2a", 0, 0.0029, 0], ["Ni", "4c", 0.2418, 0.2128, 0.7662], ["H", "2a", 0, 0.605, 0], ["H", "2b", 0, 0.3379, 0.5], ["H", "4c", 0.0623, 0.9304, 0.6845], ["H", "4c", 0.0775, 0.8754, 0.339], ["H", "4c", 0.0923, 0.0447, 0.7013], ["H", "4c", 0.1183, 0.8678, 0.1484], ["H", "4c", 0.1323, 0.319, 0.2002], ["H", "4c", 0.1332, 0.6226, 0.6983], ["H", "4c", 0.1271, 0.1274, 0.4101], ["H", "4c", 0.1463, 0.7956, 0.863], ["H", "4c", 0.1698, 0.155, 0.0617], ["H", "4c", 0.1981, 0.05, 0.5644], ["H", "4c", 0.2134, 0.8772, 0.0313], ["H", "4c", 0.1845, 0.7641, 0.5301], ["H", "4c", 0.2446, 0.0784, 0.0785], ["H", "4c", 0.2475, 0.3505, 0.4502], ["C", "2a", 0, 0.1953, 0], ["C", "2a", 0, 0.3083, 0], ["C", "2a", 0, 0.5216, 0], ["C", "2b", 0, 0.4211, 0.5], ["C", "2b", 0, 0.635, 0.5], ["C", "2b", 0, 0.7496, 0.5], ["C", "4c", 0.0747, 0.3615, 0.1133], ["C", "4c", 0.0747, 0.4739, 0.6132], ["C", "4c", 0.075, 0.581, 0.6112], ["C", "4c", 0.0752, 0.4684, 0.1119], ["C", "4c", 0.1523, 0.4122, 0.7355], ["C", "4c", 0.1568, 0.5249, 0.2264], ["O", "4c", 0.063, 0.9948, 0.7639], ["O", "4c", 0.067, 0.1452, 0.1089], ["O", "4c", 0.0705, 0.7975, 0.5681], ["O", "4c", 0.0871, 0.913, 0.218], ["O", "4c", 0.1468, 0.3162, 0.703], ["O", "4c", 0.1573, 0.6194, 0.1804], ["O", "4c", 0.1567, 0.1058, 0.565], ["O", "4c", 0.1745, 0.8156, 0.0192], ["O", "4c", 0.2177, 0.458, 0.866], ["O", "4c", 0.2197, 0.476, 0.3591], ["O", "4c", 0.2244, 0.1499, 0.0429], ["O", "4c", 0.2372, 0.7781, 0.5072]], "relaxed_in": "r²SCAN+U+rVV10 (U = 2.4 eV on Ni)", "starting_structure": "a measured one from the Crystallography Open Database"}, "values": {"filled_shells": {"Zn 3d": {"electrons_per_atom": 10.0, "centre_eV": -4.3, "lower_mark_eV": -6.0, "upper_mark_eV": -2.2}, "Ni 3d": {"electrons_per_atom": 8.2, "centre_eV": -2.1, "lower_mark_eV": -5.0, "upper_mark_eV": -0.6}, "H 1s": {"electrons_per_atom": 0.4, "centre_eV": -6.98, "lower_mark_eV": -9.1, "upper_mark_eV": -3.3}, "C 2p": {"electrons_per_atom": 2.5, "centre_eV": -4.93, "lower_mark_eV": -9.8, "upper_mark_eV": -0.9}, "O 2p": {"electrons_per_atom": 4.9, "centre_eV": -3.93, "lower_mark_eV": -8.0, "upper_mark_eV": -1.0}}, "shares_within_0.3_eV_of_the_valence_band_top_percent": {"O 2p": 66, "Ni 3d": 22, "C 2p": 8, "the rest": 4}, "shares_within_0.3_eV_of_the_conduction_band_bottom_percent": {"C 2p": 77, "O 2p": 18, "H 1s": 1, "the rest": 4}, "shares_of_the_highest_filled_state_percent": {"O 2p": 68, "Ni 3d": 22, "C 2p": 6, "the rest": 4}, "shares_of_the_lowest_empty_state_percent": {"C 2p": 76, "O 2p": 19, "H 1s": 2, "the rest": 3}, "other_spins_edge_below_the_valence_band_top_eV": 0.3, "other_spins_edge_above_the_conduction_band_bottom_eV": 0.0, "top_and_bottom_have_opposite_spins": true}, "ground_state": {"method": "r²SCAN+U+rVV10", "program": "our DFT code", "energy_above_hull_meV_per_atom": 85, "magnetic_order": "ferromagnetic", "kind_of_order_is_decided_in_this_method": false}, "notes_on_the_results": {"notes": ["The remaining notes are on the crystal's structure and ground state.", "The magnetic order is undecided, since the lowest states are too close to rank with confidence."]}, "run_times": {"this_property": ["Our DFT code, r²SCAN+U+rVV10 single point with density of states (75 atoms, 45 k-points, 360-point k-mesh for the density of states, spin-polarised): 20 min on 16 vCPUs (Intel Xeon)."]}}